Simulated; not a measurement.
{"formula": "LaZn3As3", "space_group": "Pnma", "property": "point defect", "of": {"defect": "As on Zn's site", "site": ["Zn", "4c", 0.0511, 0.25, 0.7655]}, "method": {"name": "HSE06 supercell at one k-point, with the atoms held where r²SCAN left them after a search in PBEsol, and corrected for its size", "program": "VASP 6.6.1, with our DFT code for the band gap and the permittivities, and pydefect 0.10.1 for the correction"}, "notes": ["Charges from +3 to +1 were calculated, in a supercell of 84 atoms whose images lie 11.6 Å apart. There, at one mean-value k-point, away from Γ, VASP relaxed twelve defect structures with PBEsol, and then, with r²SCAN, the best at each charge that the defect held. A relaxation stops, often at its first step in the second functional, once it is predicted to gain under 4 meV more in the first or 8 meV in the second, and that gain is counted. One that runs out of steps may have up to 50 meV left. The size correction (after Kumagai and Oba) uses a static permittivity of 23 to 32 by axis, from our DFT code's perturbation theory with r²SCAN. That functional gives this crystal a direct gap of only 0.50 eV, so the permittivity is a rough one, from a coarse k-mesh that avoids the points of high symmetry. Of three sites it is on the one that is lowest at a charge of +3, by 0.20 and 0.32 eV in PBEsol. Its other charges were started only there, and on another site its levels may differ.", "VASP then ran HSE06 on one of the defect's structures and on the perfect cell, with the atoms held. Those are the states that were stable in r²SCAN or might become so, and the hybrid hasn't tested any other charge. The valence-band top is the perfect cell's highest level, moved by r²SCAN's step from its k-point to the true top, and the gap of 0.4 eV is HSE06's by our DFT code.", "Only the nearest neighbours are listed, so longer bonds may be left out.", "A shallow level's depth isn't the hybrid's own, since the model takes its mass and permittivity from the study in r²SCAN."], "caution": "Some of these results are doubtful; see the notes after them.", "structure": {"cell": {"a": 12.613, "b": 4.1, "c": 11.563}, "sites": [["La", "4c", 0.1622, 0.25, 0.0602], ["Zn", "4c", 0.0511, 0.25, 0.7655], ["Zn", "4c", 0.2211, 0.25, 0.3485], ["Zn", "4c", 0.4339, 0.25, 0.9643], ["As", "4c", 0.138, 0.25, 0.5664], ["As", "4c", 0.3543, 0.25, 0.7634], ["As", "4c", 0.4139, 0.25, 0.382]], "relaxed_in": "r²SCAN", "starting_structure": "a measured one from the Crystallography Open Database"}, "values": {"host_band_gap_eV": 0.44, "stable_charges": [1, 0], "further_charges_may_be_stable": true, "transition_levels": [{"charges": "+1/0", "above_valence_band_eV": 0.44, "below_conduction_band_eV": 0.0, "kind": "shallow donor"}]}, "ground_state": {"method": "r²SCAN", "program": "our DFT code", "energy_above_hull_meV_per_atom": 0, "magnetic_order": "none"}, "notes_on_the_results": {"notes": ["As the Fermi level rises through the gap, the defect's charge goes from +1 to 0. (+1/0) is shallow: no supercell had that charge, and a hydrogen-like model with a calculated band mass of 0.35 free-electron masses binds it by under 0.01 eV. No negative state was found to be stable in the gap.", "Counting from the valence-band top, the study from r²SCAN's energies, in the same gap, has (+1/0) shallow, under 0.01 eV from the conduction-band bottom by a hydrogen-like model.", "At a charge of +1, it has 4 As at 2.51 to 2.72 Å and 1 Zn at 3.17 Å, where Zn had 4 As at 2.49 to 2.55 Å and 1 Zn at 3.04 Å.", "Much of the conduction-band bottom lies on La, whose 4f levels r²SCAN misplaces, so the defect's levels are less sure than usual. No run was made at a charge of 0, so a deeper state there isn't ruled out. No run was made at a negative charge, since the search stops where PBEsol shows no level of the defect's own for more electrons, so such a state isn't ruled out.", "Another form of this crystal is 3 meV per atom lower, so this one may be unstable to a distortion that this supercell can't hold.", "The remaining notes are on the crystal's structure and ground state.", "In r²SCAN, a gap as narrow as this crystal's is often half the real one, or less."], "on_the_method": {"known_error": "This sort of defect wasn't checked systematically, but donors' levels deeper than 0.1 eV were 0.3 eV from measured ones on average, and anion vacancies' 0.5 eV."}}, "run_times": {"this_property": ["Our DFT code, r²SCAN single point (28 atoms, 20 k-points): 16 s on 4 vCPUs (Intel Xeon 6975P-C).", "Our DFT code, HSE06 single point with band energies (28 atoms, 24 k-points, bands at 1 k-point): 7.1 min on 32 vCPUs (Intel Xeon).", "Our DFT code, r²SCAN single point with band energies (28 atoms, 32 k-points, bands at 4 k-points): 42 s on 4 vCPUs (Intel Xeon).", "Our DFT code, r²SCAN DFPT permittivity and Born charges with their ground state (28 atoms, 12 k-points): 12 min on 16 vCPUs (Intel Xeon).", "Our DFT code, r²SCAN DFPT Γ-point phonons with their ground state (28 atoms, 12 k-points): 39 min on 16 vCPUs (Intel Xeon).", "pydefect, finite-size charge corrections, 14 runs: 2 to 4 s each on 4 vCPUs, summing to 34 s.", "Its runs, timed or not, include those on the perfect crystal, and the semilocal search for the defect's structures."]}}